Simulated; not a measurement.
{"formula": "Ba3O(CO4)", "space_group": "I4/mcm", "property": "electric field gradients and quadrupole couplings", "method": {"name": "r²SCAN", "program": "dft", "known_error": "In our tests on 74 crystals, 83 quadrupole couplings of various elements lay typically 10% from the measured ones, and within 25% four times in five, though small ones can be far off."}, "notes": ["The gradients are for atoms at rest. Vzz is the tensor's principal value of largest size. A coupling is the size of eQVzz/h, for the isotope's tabulated quadrupole moment Q (Stone, IAEA, INDC(NDS)-0833, 2021). A site's number counts its element's sites in the structure's order.", "The remaining notes are on the crystal's structure and ground state.", "The gap in r²SCAN is typically 20 to 30% too narrow, by our tests."], "values": {"sites": {"Ba1": {"Vzz_1e21_V_per_m2": -17.2, "asymmetry": 0.0, "isotope": "137Ba", "quadrupole_coupling_size_MHz": 97.9, "highest_NQR_line_MHz": 49.0}, "Ba2": {"Vzz_1e21_V_per_m2": -14.1, "asymmetry": 0.53, "isotope": "137Ba", "quadrupole_coupling_size_MHz": 80.2, "highest_NQR_line_MHz": 41.9}, "C": {"Vzz_1e21_V_per_m2": -0.012, "asymmetry": 0.0}, "O1": {"Vzz_1e21_V_per_m2": -0.67, "asymmetry": 0.0, "Vzz_axis": "along c (towards a neighbouring Ba)", "isotope": "17O", "quadrupole_coupling_size_MHz": 0.417, "highest_NQR_line_MHz": 0.125}, "O2": {"Vzz_1e21_V_per_m2": 13.7, "asymmetry": 0.07, "Vzz_axis": "towards a neighbouring C", "isotope": "17O", "quadrupole_coupling_size_MHz": 8.49, "highest_NQR_line_MHz": 2.54}}}, "structure": {"cell": {"a": 7.259, "c": 10.525}, "sites": [["Ba", "4a", 0, 0, 0.25], ["Ba", "8h", 0.1813, 0.6813, 0], ["C", "4b", 0, 0.5, 0.25], ["O", "4c", 0, 0, 0], ["O", "16l", 0.1122, 0.6122, 0.3282]], "relaxed_in": "r²SCAN", "starting_structure": "a calculated one from the Alexandria database"}, "ground_state": {"method": "r²SCAN", "program": "dft", "energy_above_hull_meV_per_atom": 57, "magnetic_order": "none"}, "notes_on_the_results": {"notes": ["By Löwdin's projections, O1's p orbital along the axis of Vzz holds 1.68 electrons, and the two across it 1.66 each on average; O2's p orbital along the axis of Vzz holds 1.38 electrons, and the two across it 1.75 each on average. These counts move charge from anions to cations, so they compare only between sites with like neighbours, and to about 0.03 electron. In our tests such counts followed large changes of a gradient, but not always those of about 10%."]}, "run_times": {"this_property": ["r²SCAN single point with electric field gradients (18 atoms, 5×5×5 k-mesh): 10 s on 4 vCPUs (AMD EPYC).", "r²SCAN single point (18 atoms, 5×5×5 k-mesh): 13 s on 4 vCPUs (AMD EPYC).", "Together these used 92 vCPU-seconds."]}}